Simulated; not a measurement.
{"formula": "MnCo3", "space_group": "P-6m2", "property": "phonon-limited electrical resistivity", "method": {"name": "An attempt at harmonic phonons and their coupling to each spin's electrons by linear response in PBEsol, without spin–orbit coupling, and then at the Boltzmann equation with the spins held as they came out, whose result our own script scales to the converged plasma energies", "program": "dft"}, "notes": ["Its metals are perfectly ordered here, and a real alloy of them may not be. The resistivity is the ordered model's. Scattering by disorder is left out, and can far outweigh the phonons', so the disordered alloy's may be many times higher.", "Magnons and disorder of the spins are left out. They add to the resistivity and mix the two spins' currents, the more so the nearer the ordering temperature is, which isn't calculated here.", "These numbers are for spins that are held in order, which can itself make directions differ. If the real crystal orders only below 300 K, or not at all, then at 300 K its current isn't polarised, and any disordered moments may scatter more than the phonons do.", "It's in PBEsol since we don't run r²SCAN's linear response on magnets.", "The remaining notes are on the crystal's structure and ground state.", "r²SCAN puts the magnetic metals Cr, Fe and Co too low in energy beside many of their compounds, so one that has been made can seem unstable, most of all where that element is among its competing phases.", "r²SCAN can give a metal moments that are too large, or that the real one lacks, and can choose the wrong order."], "caution": "Some of these results are doubtful; see the notes after them.", "structure": {"cell": {"a": 2.564, "c": 8.103}, "sites": [["Mn", "1a", 0, 0, 0], ["Co", "1b", 0, 0, 0.5], ["Co", "2h", "1/3", "2/3", 0.2607]], "relaxed_in": "r²SCAN", "starting_structure": "a calculated one from the Alexandria database"}, "values": {"resistivity_300K_microohm_cm": null}, "ground_state": {"method": "r²SCAN", "program": "dft", "energy_above_hull_meV_per_atom": 247, "magnetic_order": "ferromagnetic"}, "notes_on_the_results": {"notes": ["No value is given. PBEsol loses or turns 80% of its moments, so the response would be of another state than the ground state's. Either state may be the real one.", "The run's numbers follow all the same. They may be far off.", "The DFT code relaxed the crystal again in PBEsol, starting from the ground state's magnetic order, where its volume is 11.9% smaller and its atoms move by up to 0.11 Å. The moments within its atoms' spheres are 58% below the ground state's, and its net moment is 2.63 μB per formula unit, against the ground state's 8.84. Linear response gave its harmonic phonons and their coupling to each spin's electrons, on a mesh that stands for a supercell 12 Å wide.", "With the spins held as they came out, the Boltzmann equation gives a perfect crystal 14.9 μΩ cm from phonons at 300 K, as the inverse of its mean conductivity. It is 14.3 in the plane of a and b, and 16.5 along c. The mean free path, weighted by the current, is 3.95 nm.", "Carriers, in PBEsol: those of the majority spin have a plasma energy of 4.15 eV and 1.04 states per eV per atom, with λ = 0.45 and λ_tr = 0.54. Those of the minority have a plasma energy of 4.27 eV and 0.62 states per eV per atom, with λ = 0.45 and λ_tr = 0.50. λ_tr counts each collision by how much it turns the current.", "By Ziman's formula, each spin's conductivity goes as its plasma energy squared over λ_tr. If only phonons scatter, and no collision flips a spin, the current's spin polarisation is then −8% in the mean over directions, and runs from −31% to +3% with the direction.", "By Drude's formula, the resistivity is scaled from the plasma energies on the Fermi surface's mesh to the converged ones. On half as many points along each axis of that mesh, it differs by up to 3%. For a spin that carries much of the current, the density of states on the mesh for the Fermi surface is 6% below the converged one, so λ is probably about as much too low. The phonons' own mesh wasn't refined. At q = (0.5, 0, 0) and q = (0.5, 0, 0.5) in the reciprocal axes of the cell that is given, where a distortion would double the primitive cell, the phonons are merely interpolated, so an instability there could be missed.", "The remaining notes are on the crystal's structure and ground state.", "Another structure of this formula, one from the Materials Project in space group Pm-3m, lies 105 meV per atom below the crystal."], "on_the_method": {"known_error": "It leaves out magnons and disorder of the spins, and in our tests it gave 0.24 to 0.79 times the measured resistivities of seven magnets that are ordered at 300 K, and Fe's current a polarisation of 21%, against 77% measured in a film (arXiv:2412.20531). Those runs had passed the checks that this one failed."}}, "run_times": {"this_property": ["PBEsol single point (4 atoms, 243 k-points, spin-polarised): 43 s on 4 vCPUs (Intel Xeon).", "PBEsol relaxation (4 atoms, 1,125 k-points, spin-polarised, 7 steps): 36 s on 4 vCPUs (Intel Xeon).", "PBEsol relaxation (4 atoms, 6,561 k-points, spin-polarised, 7 steps): 16 s on 16 vCPUs (Intel Xeon).", "PBEsol DFPT electron–phonon coupling with its ground state and Boltzmann resistivity (4 atoms, 1,350 k-points, 50-point q-mesh, 25,600-point fine k- and q-mesh, spin-polarised): 28 min on 60 vCPUs (Intel Xeon).", "Together these used 28 vCPU-hours."]}}